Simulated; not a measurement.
{"formula": "Mn3Sn2", "space_group": "R-3m", "property": "a calculation that gave no result", "of": {"calculation": "magnetocrystalline anisotropy", "settings": {"functional": "r2SCAN", "self-consistent": false}}, "method": {"name": "magnetocrystalline anisotropy, for the crystal as relaxed in r²SCAN", "program": "dft"}, "notes": ["The remaining notes are on the crystal's structure and ground state.", "r²SCAN can give a metal moments that are too large, or that the real one lacks, and can choose the wrong order.", "r²SCAN's large moments on Mn made several metals' volumes over 5% too large in our tests."], "caution": "The crystal's structure or ground state is in some doubt; see the notes after the results.", "structure": {"cell": {"a": 5.598, "c": 20.793}, "sites": [["Mn", "18h", 0.1637, 0.8363, 0.4436], ["Sn", "6c", 0, 0, 0.1103], ["Sn", "6c", 0, 0, 0.3316]], "relaxed_in": "r²SCAN", "starting_structure": "a guess, made by putting other elements into another crystal's structure, and relaxing or resizing it with learned potentials"}, "ground_state": {"method": "r²SCAN", "program": "dft", "energy_above_hull_meV_per_atom": 8, "magnetic_order": "antiferromagnetic"}, "notes_on_the_results": {"notes": ["The anisotropy is not settled, since the spins' response to spin–orbit coupling comes out unstable. An unstable response may be the method's fault, or the calculated collinear order may be no minimum.", "The remaining notes are on the crystal's structure and ground state.", "The crystal lies 8 meV per atom above another structure of this formula, one from the Materials Project in space group Pnma.", "In its magnetic order, a distortion strains the crystal by up to 1.5% and shifts atoms by up to 0.05 Å, which is averaged out in the structure that is given."]}, "run_times": {"this_calculation": ["r²SCAN single point with force-theorem magnetic anisotropy, stopped by an error, 3 runs (20 atoms, 135 k-points, spin-polarised): 2.6 to 12 min each on 16 vCPUs (AMD EPYC), summing to 17 min."]}}